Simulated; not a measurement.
{"formula": "ZrTa5", "space_group": "Cmmm", "property": "optical response and colour of a metal", "method": {"name": "r²SCAN", "program": "dft", "known_error": "In our tests on 21 metals, its reflectance near 633 nm missed the measured one by 4 percentage points in the median, but by 19 to 28 in copper, TiN and AuAl₂, and in an earlier test by 38 in VN."}, "notes": ["The spectrum is that of independent particles, without local fields or spin–orbit coupling. The free electrons' damping isn't calculated, but taken as 0.1 eV. The transitions between bands are smeared by 0.1 eV, and their lifetimes, which would smooth peaks and dips, are left out.", "A reflectance is a flat surface's at normal incidence, and the colour is that of its mirror reflection in daylight. They and ε are means over polarisations. The film is free-standing and has that mean ε, and the sunlight is AM1.5G. The sphere is far smaller than the wavelength, and a value for a range is a mean over photon energy. The dip is the lowest clear local minimum from 390 to 750 nm, and its place is only rough.", "The lowest plasmon is taken as the first energy at which ε₁ rises through zero with an ε₂ under 2, or under 5 if that zero is sharp. The strongest peak of energy loss can lie far higher. Over 8 eV ε₁ often grazes zero, so the plasmon can be many eV wide, and another zero could have counted. Its energy hasn't been tested against measurement."], "structure": {"cell": {"a": 4.741, "b": 14.21, "c": 3.345}, "sites": [["Zr", "2a", 0, 0, 0], ["Ta", "2c", 0.5, 0, 0.5], ["Ta", "4i", 0, 0.3347, 0], ["Ta", "4j", 0, 0.1752, 0.5]], "relaxed_in": "r²SCAN", "starting_structure": "a calculated one from the Alexandria database"}, "values": {"unscreened_plasma_energy_of_free_electrons_eV": 6.53, "least_unscreened_plasma_energy_over_polarisations_eV": 5.84, "polarisation_of_plasmon_and_onset": "along c", "lowest_plasmon_eV": 20.61, "interband_onset_eV": null, "reflectance_percent": {"450 nm": 42, "550 nm": 38, "633 nm": 62, "650 nm": 67}, "permittivity_at_633_nm": {"ε1": -6.7, "ε2": 7.4}, "dip_in_reflectance": {"wavelength_nm": 520, "reflectance_percent": 37}, "interband_ε2": {"0.5 eV": 110, "0.75 eV": 50, "1 eV": 22, "1.25 eV": 14, "1.5 eV": 10, "2 eV": 6.7, "3 eV": 14, "5 eV": 16}, "plasmonic_quality_−ε1/ε2_at_633_nm": 0.91, "colour_CIELAB": {"L*": 71, "a*": 16, "b*": 2, "C*": 16}, "sunlight_absorbed_by_an_opaque_piece_percent": 31, "daylight_through_a_10_nm_film_percent": 46, "width_of_hyperbolic_range_eV": 0.0, "absorption_of_a_small_sphere_in_water_um2_per_um3": {"400 to 700 nm": 20, "700 to 1350 nm": 3.2}, "mean_interband_ε2_from_800_to_2500_nm": 34}, "ground_state": {"method": "r²SCAN", "program": "dft", "energy_above_hull_meV_per_atom": 102, "magnetic_order": "none"}, "notes_on_the_results": {"notes": ["The free electrons' plasma energy is 6.53 eV (5.8 along a, 6.1 along b and 7.5 along c). The plasmon is given for light polarised along c, where the crystal conducts best. That polarisation's ε₁ first rises through zero at 2.23 eV, but with an ε₂ of 8.5 that is too damped to count as a plasmon. The lowest zero that is sharp, or has little loss, is the plasmon at 20.61 eV.", "Up to 8 eV, the mean ε₂ of the transitions between bands has a local peak of 19 at 5.4 eV. For light polarised along c, the ε₂ of the transitions between bands is already over 1 at 0.3 eV, the lowest energy that is looked at, so no onset is given. A clear window, in which it stays under 1 just above the plasmon, is looked for only where the plasmon lies under 5 eV.", "At 633 nm, depending on the polarisation, it reflects 66% along a, 62% along b and 59% along c, a contrast of 8 points by the unrounded values.", "Between 0.5 and 5 eV, a small sphere of it in water absorbs with its most prominent peak at 2.08 eV, where its cross-section for each volume is 30 μm² per μm³ and ε is −4.2 + 6.7i for the polarisation that absorbs most. The sphere's plasmon needs ε₁ near −3.5 and a small ε₂.", "From 2.22 eV to 2.27 eV, ε₁ is negative for one polarisation and positive for another. But to count as hyperbolic it has to be larger in size than ε₂ in both, and no such range is 0.05 eV wide. Within that stretch it comes nearest at 2.24 eV, where ε is −0.63 + 7.5i along a, 0.64 + 8.1i along b and 0.20 + 8.6i along c."]}, "run_times": {"this_property": ["r²SCAN single point with independent-particle optics (6 atoms, 486 k-points, 105 bands, k·p interpolation between the k-points): 1.8 min on 4 vCPUs (AMD EPYC)."]}}